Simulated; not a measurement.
{"formula": "RbK2ScV2O8", "space_group": "P-3m1", "property": "band gap", "method": {"name": "HSE06, without phonons or spin–orbit coupling, but for the values that name the coupling", "program": "dft"}, "values": {"band_gap_eV": 4.72, "gap_type": "indirect", "valence_top_at": "M", "conduction_bottom_at": "Γ", "least_direct_gap_eV": 4.81, "least_direct_gap_at": "Γ", "band_gap_with_spin_orbit_eV": 4.71}, "structure": {"cell": {"a": 5.773, "c": 7.53}, "sites": [["Rb", "1a", 0, 0, 0], ["K", "2d", "1/3", "2/3", 0.3104], ["Sc", "1b", 0, 0, 0.5], ["V", "2d", "1/3", "2/3", 0.7441], ["O", "2d", "1/3", "2/3", 0.963], ["O", "6i", 0.1708, 0.8292, 0.6639]], "relaxed_in": "r²SCAN", "starting_structure": "a calculated one from the Materials Project"}, "ground_state": {"method": "r²SCAN", "program": "dft", "energy_above_hull_meV_per_atom": 0, "band_gap_eV": 3.53, "magnetic_order": "none"}, "notes_on_the_results": {"notes": ["The gap with spin–orbit coupling is HSE06's, less the 0.01 eV that the coupling takes from the gap in r²SCAN on this structure."], "on_the_method": {"known_error": "In our tests on 35 oxides of early transition metals to which it gave over 4 eV, HSE06's gap was always wider than the measured one, mostly an edge of absorption, by 1.0 eV on average."}}, "run_times": {"this_property": ["HSE06 single point with band energies (14 atoms, 36 k-points, bands at 3 k-points): 19 s on 16 vCPUs (AMD EPYC).", "r²SCAN+SOC single point with band energies (14 atoms, 48 k-points, with a search for the band edges over many further k-points): 7 s on 16 vCPUs (AMD EPYC).", "Together these used 6.9 vCPU-minutes.", "Of these, the runs added for a study of the band edges with spin–orbit coupling (methods run: r²SCAN+SOC) used 1.9 vCPU-minutes.", "A calculation may also rest on runs that weren't added for it."]}}